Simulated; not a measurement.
{"formula": "Y4Mg3Pd", "space_group": "P4/mmm", "property": "magnetic ground state among collinear orders", "method": {"name": "r²SCAN", "program": "dft", "known_error": "On metals with no moment on V to Ni or in an f shell in our tests, it told rightly whether a magnet has a net moment or is an antiferromagnet in 4 of 7, gave moments to 7 of 18 that have no magnetic order, and made weak magnets' moments several times too large. Its competing phases and elements may have used any of our builds. Put on one zero, their energies agreed within 0.13 meV per atom in nine of ten, but about one magnetic run in fifty ended in another state."}, "notes": ["The moments are spins alone, and a site's is that within a sphere whose radius is about 0.4 of its atom's shortest bond.", "A label such as Y1 counts that element's sites, in the structure's order."], "caution": "Some of these results are doubtful; see the notes after them.", "structure": {"cell": {"a": 3.672, "c": 15.348}, "sites": [["Y", "2g", 0, 0, 0.1304], ["Y", "2g", 0, 0, 0.3932], ["Mg", "1c", 0.5, 0.5, 0], ["Mg", "2h", 0.5, 0.5, 0.2589], ["Pd", "1d", 0.5, 0.5, 0.5]], "relaxed_in": "r²SCAN", "starting_structure": "a calculated one from the Alexandria database"}, "values": {"magnetic_order": "antiferromagnetic", "kind_of_order_is_decided_in_this_method": false, "net_moment_μB_per_formula_unit": 0.0, "site_moments_μB": {"Y1": [0.16, -0.16]}, "list_of_orders": [{"order": "the ground state's order (spins opposed in all of the Y1–Y1 pairs at 4.04 Å and all at 11.46 Å)", "energy_meV_per_magnetic_atom": -1.1}, {"order": "spins opposed in all of the Y1–Y1 pairs at 4.04 Å and none at 11.46 Å", "energy_meV_per_magnetic_atom": -0.6}, {"order": "parallel spins (0.1 μB on Y)", "energy_meV_per_magnetic_atom": 0}, {"order": "no moments", "energy_meV_per_magnetic_atom": 6.0}]}, "ground_state": {"method": "r²SCAN", "program": "dft", "energy_above_hull_meV_per_atom": 27}, "notes_on_the_results": {"notes": ["By their coarse meshes of k-points, the list's energies can be several meV off.", "The magnetic order is undecided, since the lowest states are too close to rank with confidence. One of them has a net moment of 0.6 μB per formula unit, and the values are for another. Spins are parallel out to 3.67 Å, and opposed in all of the Y1–Y1 pairs at 4.00 Å and in none at 5.19 Å. The spins form alternating (001) layers, 4.0 to 11.3 Å apart. Only some starts reach its moments, and DFT often gives such a metal moments that the real one lacks, so this one's may not be real.", "This is the lowest state found from 13 collinear starts. The list's distances and energies, per magnetic atom, are from rougher runs with fewer k-points, on the structure relaxed from parallel spins. With the two compared states relaxed and with the full k-points, this state lies 2.2 meV per magnetic atom below parallel spins. The atoms that count as magnetic here are half of the Y."]}}